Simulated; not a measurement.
{"material": "amorphous SiO₂/largely crystalline HfO₂ with an oxide layer of 75% Al and 25% Pb", "family": "dipole layers between amorphous silica and largely crystalline hafnia", "design": {"dopant": "Pb", "codopant": "Al", "share": 75}, "added_cations_1e14_per_cm2": {"Al": 5.44, "Pb": 1.81}, "method": "Learned potentials made this structure. NEP89 quenched the two films, and PET-MAD relaxed them, and then, with every mass set to 25 u, melted the middle of the stack at 5000 K, held it at 3200 K for 4.5 ps, cooled it to 1400 K in 9 ps and then to 100 K, and relaxed it. r²SCAN at 500 eV (PAW, Γ point, dipole correction) then relaxed it for up to 12 steps, towards 0.12 eV/Å. Atoms tagged 0 stayed where the potentials put them, and those tagged 2 moved as one body. The undoped stacks' and crystalline oxides' values were calculated beforehand in the DFT code, with the same PAW files. A threshold shift is the vacuum step of a blank, which is the same stack with a layer of HfO₂, less this stack's.", "check_against_measurements": "This method missed its check: for six elements, differences between mean shifts were 0.32 V off, where 0.25 was allowed and predicting no change gives 0.44. That supports a large change's direction, and not its size. The other quantities are unchecked. Measured with Al alone, in other stacks: +40 mV for each 10¹⁴/cm² (Suarez-Segovia et al., IEEE Electron Device Letters), and +0.12 V for 0.56 nm of its oxide (Zheng et al., IEEE Transactions on Electron Devices, 2022). No measured shift was compared for Pb.", "limits": "There is no silicon channel, gate metal or fixed charge, and the layer was put at the interface by hand. The potentials have no explicit long-range electrostatics. PET-MAD's energies favour large dipoles more than r²SCAN's do, so it probably exaggerates differences between layers. The slab's free faces can set its gap. The melt's height is fixed by an assumed volume for each oxide, which the added thickness mostly repeats.", "note": "This is one small glass. Its step scatters from glass to glass by 0.6 to 1.2 V, depending on the layer, so only the mean of many is a prediction. A state's shares are as the DFT code divides it among the atoms, and another division would give other shares.", "zero_of_the_shifts": "The blank only adds HfO₂ to HfO₂, which should shift nothing, yet its vacuum step lies 0.26 ± 0.05 V from that of the stack with no layer, for an unknown cause. So the zero of these shifts is unsure by about that much, and those from the blank were mostly more negative than the measured ones. This layer's mean shift is negative from the blank and positive from the stack with no layer, so the calculation doesn't show which way it moves a threshold.", "threshold_shift_of_all_cells_V": {"mean": -0.208, "standard_error": 0.081, "cells": 128, "mean_from_the_stack_with_no_layer": 0.057}, "r2SCAN": {"vacuum_step_hafnia_less_silica_eV": -2.033, "slab_gap_eV": 4.422, "highest_filled_state_shares": {"Si": 0.01, "O": 0.91, "Hf": 0.03, "Pb": 0.04, "Al": 0.01}, "lowest_empty_state_shares": {"Si": 0.0, "O": 0.4, "Hf": 0.6, "Pb": 0.0, "Al": 0.0}, "threshold_shift_V": -0.272, "largest_force_left_eV_per_angstrom": 0.09, "dopants": {"Al": {"effective_coordination_number": 4.07, "oxygen_bond_angstrom": 1.763, "share_of_its_oxygens_on_Si": 0.33, "share_of_its_oxygens_on_Hf": 0.67}, "Pb": {"effective_coordination_number": 3.84, "oxygen_bond_angstrom": 2.425, "share_of_its_oxygens_on_Si": 0.38, "share_of_its_oxygens_on_Hf": 0.88}}, "Si_O_Si_bridges": 40, "oxygens_on_one_Si": 17, "O_O_bonds": 0}, "structure_from_the_learned_potentials": {"cell_angstrom": [10.5, 10.5, 29.0], "elements": "Si O Si Si Si O O Si O O Si O O O O O Si O Si O O O O Si O Si Si O O O O Si O O O Si Si Si O O O Si Si Si Si O Si O O O O O O Si O O Si O O O O O O O O O Si O O Si O O Hf Hf O O O O Hf O Hf O O O O O O O Hf O O O O Hf Hf O O O Hf Hf O O Hf Hf O O O Hf O O O O O O O Hf Hf O Hf O O O O O O O O Hf O Hf O Hf Hf O O Hf O Hf O Hf O Hf Hf O O O O O O O Pb O Al O Pb Al Al Al Al O Al O O", "tags": "0001010000011000011101010110001101000011101101101010110000110100111010112122212111221112112122221221222122112211222122111122111212112112212211111111111111111111111", "positions_angstrom": [[4.517, 4.554, 6.319], [3.075, 4.313, 7.012], [4.161, 9.939, 6.336], [10.443, 8.491, 14.54], [8.043, 7.101, 6.402], [4.199, 0.6, 10.373], [4.951, 3.144, 5.663], [3.866, 0.668, 8.817], [1.1, 3.578, 8.679], [8.564, 9.489, 8.768], [5.426, 1.963, 6.68], [7.634, 9.54, 11.201], [9.423, 3.438, 10.555], [9.339, 2.092, 8.407], [1.422, 2.11, 6.572], [8.844, 5.83, 5.805], [1.598, 0.598, 7.152], [4.45, 7.906, 14.234], [3.46, 10.298, 11.567], [10.124, 8.357, 10.651], [9.036, 8.365, 6.464], [4.415, 5.445, 12.29], [6.899, 2.22, 7.245], [3.667, 9.071, 18.58], [2.257, 0.732, 8.631], [5.798, 5.764, 11.412], [8.986, 9.518, 10.317], [7.51, 6.721, 7.899], [4.508, 1.939, 8.033], [8.569, 0.456, 6.51], [1.69, 2.696, 12.077], [0.487, 9.442, 11.563], [5.689, 4.797, 7.426], [3.915, 3.336, 13.603], [2.621, 10.382, 6.117], [6.006, 6.187, 8.198], [9.541, 4.578, 6.521], [8.461, 1.982, 7.026], [6.205, 7.169, 12.202], [5.658, 6.096, 9.799], [0.661, 7.119, 15.019], [9.264, 9.726, 7.3], [4.118, 4.942, 13.829], [2.806, 2.253, 13.161], [1.624, 3.633, 7.126], [4.272, 8.943, 11.817], [7.23, 0.145, 12.319], [5.227, 0.574, 5.865], [6.819, 4.538, 11.517], [0.638, 4.596, 6.262], [2.758, 5.599, 14.618], [5.017, 7.252, 7.477], [9.944, 0.16, 11.098], [5.253, 8.285, 12.914], [9.304, 4.631, 8.154], [4.519, 5.859, 5.328], [5.155, 7.275, 5.851], [0.322, 10.137, 7.345], [8.83, 8.277, 14.503], [6.256, 9.596, 13.325], [6.736, 7.377, 5.467], [0.416, 4.827, 13.74], [4.384, 8.617, 5.43], [4.37, 9.854, 7.976], [1.971, 9.856, 11.146], [6.997, 1.575, 11.642], [1.137, 5.573, 14.98], [8.979, 3.137, 6.004], [3.504, 0.812, 12.84], [10.008, 3.449, 9.039], [1.781, 2.044, 14.44], [0.503, 8.973, 13.09], [3.773, 2.929, 22.152], [3.854, 4.151, 18.156], [9.016, 1.518, 21.666], [3.775, 1.556, 23.626], [2.026, 4.046, 21.85], [3.478, 0.103, 19.188], [0.274, 2.932, 22.147], [7.389, 2.626, 19.979], [7.427, 9.233, 17.887], [1.339, 0.956, 17.544], [5.521, 1.518, 21.666], [3.771, 6.816, 23.597], [3.899, 5.474, 19.753], [3.977, 2.815, 16.575], [3.773, 7.98, 19.926], [2.028, 9.303, 21.838], [5.618, 6.894, 19.539], [8.075, 10.42, 16.264], [7.273, 4.377, 23.67], [9.364, 2.193, 17.855], [3.77, 4.374, 23.672], [0.276, 8.186, 22.118], [5.521, 5.524, 23.236], [9.022, 4.044, 21.855], [7.37, 7.962, 19.962], [3.779, 9.612, 23.656], [9.026, 0.262, 23.244], [2.161, 6.586, 19.373], [5.521, 4.044, 21.86], [0.275, 4.377, 23.665], [7.276, 8.183, 22.122], [5.49, 0.852, 19.513], [0.272, 6.816, 23.59], [5.519, 6.771, 21.644], [3.942, 2.541, 19.815], [0.062, 3.932, 18.028], [5.53, 9.301, 21.841], [2.026, 6.776, 21.64], [0.016, 7.918, 20.013], [5.441, 9.182, 18.768], [7.27, 1.558, 23.627], [0.278, 9.614, 23.656], [0.275, 1.558, 23.617], [9.12, 1.202, 19.625], [3.777, 8.184, 22.12], [7.27, 6.817, 23.598], [0.178, 2.968, 13.387], [5.644, 6.544, 17.57], [2.991, 5.99, 17.465], [8.669, 3.048, 13.061], [9.017, 6.773, 21.64], [7.28, 9.613, 23.661], [0.409, 5.58, 19.212], [7.06, 5.486, 19.895], [0.499, 0.26, 20.018], [2.025, 5.524, 23.228], [0.368, 9.669, 15.555], [7.271, 2.93, 22.153], [9.741, 2.07, 15.092], [8.928, 6.524, 19.489], [9.023, 5.524, 23.231], [1.957, 8.553, 18.555], [8.709, 4.777, 18.233], [5.528, 0.262, 23.245], [2.029, 1.52, 21.664], [10.02, 0.669, 16.538], [9.026, 9.301, 21.839], [2.029, 0.262, 23.242], [6.733, 2.544, 15.266], [1.983, 1.651, 19.468], [4.343, 7.032, 16.075], [8.541, 7.514, 17.765], [5.931, 3.803, 17.872], [8.121, 0.396, 13.689], [9.493, 9.968, 18.249], [2.011, 3.42, 18.381], [5.184, 5.392, 14.965], [0.621, 4.79, 16.307], [3.038, 0.754, 15.987], [3.776, 8.739, 16.98], [7.891, 3.176, 11.482], [6.58, 8.402, 15.99], [7.679, 6.347, 15.923], [0.445, 9.31, 19.054], [5.729, 2.532, 16.622], [7.267, 4.032, 18.951], [7.525, 9.457, 14.84], [0.182, 2.77, 19.99], [8.09, 2.062, 14.415], [5.776, 1.099, 17.63], [7.403, 0.108, 19.527]]}, "structure_after_r2SCAN": {"cell_angstrom": [10.5, 10.5, 29.0], "elements": "Si O Si Si Si O O Si O O Si O O O O O Si O Si O O O O Si O Si Si O O O O Si O O O Si Si Si O O O Si Si Si Si O Si O O O O O O Si O O Si O O O O O O O O O Si O O Si O O Hf Hf O O O O Hf O Hf O O O O O O O Hf O O O O Hf Hf O O O Hf Hf O O Hf Hf O O O Hf O O O O O O O Hf Hf O Hf O O O O O O O O Hf O Hf O Hf Hf O O Hf O Hf O Hf O Hf Hf O O O O O O O Pb O Al O Pb Al Al Al Al O Al O O", "tags": "0001010000011000011101010110001101000011101101101010110000110100111010112122212111221112112122221221222122112211222122111122111212112112212211111111111111111111111", "positions_angstrom": [[4.517, 4.554, 6.319], [3.075, 4.313, 7.012], [4.161, 9.939, 6.336], [10.882, 8.4, 14.371], [8.043, 7.101, 6.402], [4.343, 0.627, 10.332], [4.951, 3.144, 5.663], [3.866, 0.668, 8.817], [1.1, 3.578, 8.679], [8.564, 9.489, 8.768], [5.426, 1.963, 6.68], [7.962, 9.448, 11.225], [9.575, 3.421, 10.578], [9.339, 2.092, 8.407], [1.422, 2.11, 6.572], [8.844, 5.83, 5.805], [1.598, 0.598, 7.152], [4.808, 7.861, 14.166], [3.748, 10.203, 11.509], [10.39, 8.264, 10.416], [9.036, 8.365, 6.464], [4.671, 5.426, 12.245], [6.899, 2.22, 7.245], [4.249, 9.047, 18.441], [2.257, 0.732, 8.631], [6.037, 5.731, 11.376], [9.231, 9.435, 10.233], [7.51, 6.721, 7.899], [4.508, 1.939, 8.033], [8.569, 0.456, 6.51], [2.058, 2.601, 11.952], [0.802, 9.288, 11.352], [5.689, 4.797, 7.426], [4.332, 3.224, 13.461], [2.621, 10.382, 6.117], [6.006, 6.187, 8.198], [9.541, 4.578, 6.521], [8.461, 1.982, 7.026], [6.534, 7.108, 12.159], [5.752, 6.076, 9.8], [1.098, 7.046, 14.897], [9.264, 9.726, 7.3], [4.491, 4.831, 13.758], [3.159, 2.185, 13.058], [1.624, 3.633, 7.126], [4.684, 8.928, 11.739], [7.564, 0.076, 12.301], [5.227, 0.574, 5.865], [7.043, 4.498, 11.477], [0.638, 4.596, 6.262], [3.144, 5.464, 14.514], [5.017, 7.252, 7.477], [10.274, 0.046, 10.954], [5.621, 8.254, 12.864], [9.304, 4.631, 8.154], [4.519, 5.859, 5.328], [5.155, 7.275, 5.851], [0.322, 10.137, 7.345], [9.27, 8.19, 14.411], [6.628, 9.543, 13.324], [6.736, 7.377, 5.467], [0.786, 4.766, 13.602], [4.384, 8.617, 5.43], [4.37, 9.854, 7.976], [2.317, 9.651, 11.009], [7.268, 1.502, 11.656], [1.539, 5.492, 14.834], [8.979, 3.137, 6.004], [3.755, 0.673, 12.816], [10.008, 3.449, 9.039], [2.161, 2.067, 14.362], [0.832, 8.774, 12.864], [4.366, 2.911, 21.988], [4.403, 4.118, 18.051], [9.61, 1.5, 21.502], [4.368, 1.538, 23.462], [2.619, 4.029, 21.686], [4.056, 0.07, 19.059], [0.868, 2.914, 21.983], [7.98, 2.601, 19.824], [8.002, 9.168, 17.771], [1.901, 0.865, 17.4], [6.115, 1.5, 21.502], [4.364, 6.798, 23.433], [4.449, 5.458, 19.617], [4.481, 2.787, 16.464], [4.343, 7.952, 19.777], [2.621, 9.285, 21.674], [6.179, 6.849, 19.387], [8.617, 10.374, 16.146], [7.867, 4.359, 23.506], [9.944, 2.131, 17.703], [4.363, 4.356, 23.508], [0.87, 8.168, 21.954], [6.115, 5.507, 23.072], [9.615, 4.026, 21.691], [7.957, 7.931, 19.789], [4.373, 9.594, 23.492], [9.62, 0.244, 23.08], [2.695, 6.585, 19.227], [6.115, 4.026, 21.696], [0.869, 4.359, 23.501], [7.87, 8.165, 21.958], [6.063, 0.804, 19.387], [0.866, 6.798, 23.426], [6.112, 6.754, 21.48], [4.516, 2.52, 19.672], [0.614, 3.876, 17.909], [6.124, 9.283, 21.677], [2.619, 6.758, 21.476], [0.626, 7.88, 19.841], [6.015, 9.131, 18.639], [7.864, 1.54, 23.463], [0.871, 9.596, 23.492], [0.869, 1.54, 23.453], [9.699, 1.155, 19.47], [4.371, 8.166, 21.956], [7.864, 6.799, 23.434], [0.533, 2.91, 13.232], [6.162, 6.452, 17.436], [3.49, 5.97, 17.344], [9.0, 2.999, 13.025], [9.611, 6.755, 21.476], [7.873, 9.595, 23.497], [0.967, 5.53, 19.079], [7.628, 5.456, 19.746], [1.078, 0.219, 19.877], [2.618, 5.507, 23.064], [0.866, 9.623, 15.308], [7.864, 2.912, 21.989], [10.186, 1.988, 14.956], [9.507, 6.473, 19.332], [9.616, 5.506, 23.067], [2.543, 8.537, 18.412], [9.266, 4.725, 18.098], [6.122, 0.244, 23.081], [2.623, 1.502, 21.5], [10.582, 0.6, 16.376], [9.619, 9.284, 21.675], [2.622, 0.244, 23.078], [7.136, 2.417, 15.117], [2.559, 1.605, 19.312], [4.827, 6.964, 15.989], [9.122, 7.448, 17.604], [6.478, 3.768, 17.734], [8.561, 0.301, 13.594], [10.075, 9.911, 18.094], [2.567, 3.374, 18.245], [5.582, 5.302, 14.864], [1.07, 4.718, 16.171], [3.586, 0.73, 15.82], [4.344, 8.725, 16.843], [8.094, 3.132, 11.523], [7.089, 8.35, 15.916], [8.211, 6.296, 15.799], [1.034, 9.289, 18.891], [6.217, 2.493, 16.512], [7.818, 4.002, 18.803], [7.999, 9.396, 14.761], [0.755, 2.726, 19.84], [8.531, 1.947, 14.347], [6.297, 1.072, 17.517], [7.98, 0.075, 19.366]]}, "run_times": ["melt and quench of 2 cells with the learned potential PET-MAD, 64 runs (163 atoms): 2,264 to 5,360 s each on 4 vCPUs (AMD EPYC, Intel Xeon).", "r²SCAN relaxation, 128 runs (163 atoms): 98 to 851 s each on 16 vCPUs (AMD EPYC, Intel Xeon).", "HSE06 single point, 4 runs (163 atoms): 408 to 839 s each on 16 vCPUs (AMD EPYC, Intel Xeon)."]}